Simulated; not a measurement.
{"formula": "FePdCu", "space_group": "C2/m", "property": "Bader charges", "method": {"name": "r²SCAN, with Bader's analysis of the density", "program": "our DFT code", "known_error": "In our tests on over 100 crystals, our DFT code's and VASP's mean charges of an element differed by 0.01 e in the median, and by about 0.3 e at most, in perchlorates, where our DFT code's match a calculation with all the electrons."}, "notes": ["A Bader charge is not an oxidation state: in a salt it's usually smaller, and in an alloy it also counts how the atoms share the space.", "Our own script averages the atoms' charges, and gives any maximum of the density on a bond between two like atoms of a non-metal or metalloid to those atoms.", "Electrons between the atoms, as in an electride, count as an atom's unless the density has a maximum there.", "The remaining notes are on the crystal's structure and ground state.", "r²SCAN puts the magnetic metals Cr, Fe and Co too low in energy beside many of their compounds, so one that has been made can seem unstable, most of all where that element is among its competing phases.", "r²SCAN can give a metal moments that are too large, or that the real one lacks, and can choose the wrong order."], "values": {"mean_charges_e": {"Fe": 0.55, "Pd": -0.52, "Cu": -0.03}, "mean_basin_volumes_Å3": {"Fe": 11.2, "Pd": 15.9, "Cu": 11.8}}, "structure": {"cell": {"a": 8.469, "b": 3.727, "c": 5.248, "beta": 110.02}, "sites": [["Fe", "4i", 0.0008, 0, 0.2581], ["Pd", "4i", 0.3315, 0, 0.9023], ["Cu", "4i", 0.3386, 0, 0.4184]], "relaxed_in": "r²SCAN", "starting_structure": "a calculated one from the Alexandria database"}, "ground_state": {"method": "r²SCAN", "program": "our DFT code", "energy_above_hull_meV_per_atom": 73, "magnetic_order": "ferromagnetic"}, "run_times": {"this_property": ["Our DFT code, r²SCAN single point with Bader charges (6 atoms, 1,280 k-points, spin-polarised): 60 s on 16 vCPUs (AMD EPYC)."]}}